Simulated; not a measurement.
{"fragment": "SiH3N(CH3)2", "formula": "SiC2H9N", "covered_by": "PF3*, 5 in the cell, or 4.3 a nm²", "face": "CoSi(100)", "about": "Part of a network of reactions for the thermal atomic layer deposition of CoSi on itself. The slab was cut from the crystal at rev-vdW-DF2's lattice (a = 4.419 Å), and is 7.5 Å thick, with its lowest 50% of atoms held and Co and Si outermost. In rev-vdW-DF2 it had the lowest surface energy, by only 1 to 3%, of 29 endings of 6 low-index faces that aren't polar, each in its smallest cell, at chemical potentials midway between those of the film's equilibria with its two neighbouring solids. In rev-vdW-DF2's tests of this slab with Cl, CO and an adatom, a finer k-mesh than the energies' moved an energy of adsorption by up to 0.008 eV (0.5%), a wider cell (where the site was the same) by 0.005 eV (0.3%), and more held layers by 0.01 eV (0.7%), where the percentages are of those energies' mean size. The clean slab has no moment in rev-vdW-DF2, but r²SCAN+rVV10 has a magnetic state that is 20 meV an atom lower, which isn't used.", "method": "Plane-wave PAW DFT in our DFT code. rev-vdW-DF2 made the structures and vibrations, from starts that learned potentials proposed, and r²SCAN+rVV10, optB88-vdW and RPBE are single points on those structures. optB88-vdW is close kin to rev-vdW-DF2, so their agreement shows little. RPBE has no dispersion, so it binds large fragments too weakly, to the slab and to each other. A star marks what is adsorbed. Energies are electronic, with no zero-point energy unless they say so. PET-MAD ran with D3 dispersion. The slab is Co48Si48, with its lowest 48 atoms held, in a cell of 1.17 nm² by 27.5 Å, with a dipole correction. Its k-mesh is 2×2 shifted for structures and 3×3 for energies, which are extrapolated from a Gaussian smearing of 0.2 eV. Each energy had a search for lower electronic states. rev-vdW-DF2's also tested for a magnet, and the other methods have spin only where it found one. In a bond or a structure the slab's atoms are marked (s) and the layer's (l), and z is from the slab's highest atom under the layer alone. Atoms count as bonded within 1.22 times the sum of their covalent radii plus 0.1 Å, and hollows of different stacking aren't told apart. Wavenumbers are with the slab held still, so by the reduced mass the stretch of a bond to one of its atoms is too low, by up to about half where that atom is much the lighter. The layer is held still too, so the stretch of a heavy atom's bond to one of its light atoms can be several times too low. The layer's copies are spectators, and whatever the equation names is added to them. Every structure has that same count, which stay whole on the slab but are arranged anew, and its energy is taken against the layer alone, as its own search arranged it, which needn't be the lowest way. What is added can squeeze the spectators into the rest of a small cell, which can cost more than on a wide face at this coverage. Only a metal atom that is added, bare or in a complex, may bond to spectators, and not if one of its ligands is their like. Any other bond to one counts as another species, and so as another step. Whether such a layer would form, or last at a process's temperature, isn't tested here.", "the_layer_alone_in_rev-vdW-DF2": {"copies_by_their_bonds": {"P to 1 Co": 5}}, "known_errors": ["Against 9 binding energies of H, O and small molecules on Ru, Rh and Ir, derived from measurements, the mean absolute error was 0.33 eV (29% of the mean size) in rev-vdW-DF2, 0.49 (43%) in r²SCAN+rVV10, 0.33 (29%) in optB88-vdW and 0.29 (25%) in RPBE. In rev-vdW-DF2, all of them were too strong. RPBE's error is mostly that of NH₃ and two alkanes, which it binds too weakly or not at all. In rev-vdW-DF2, 7 differences between them of over 0.2 eV (0.61 on average) were 25% off, and 100% had the right sign. So rev-vdW-DF2 missed our pass mark (0.2 eV and 25%, with differences under 50% off and 85% right in sign). Trends between faces are barely tested. No measured case had a halogen, a precursor or a large ligand, or was on Mo or a compound.", "That check is of clean faces. Among spectators only two values were checked, water's binding among O on Ru and CO's barrier to burning among O on Rh (with 0.44 of a layer, against the measured 0.5), and the mean absolute error was 0.18 eV (20% of the mean size) in rev-vdW-DF2, 0.33 (37%) in r²SCAN+rVV10, 0.18 (21%) in optB88-vdW and 0.27 (30%) in RPBE. These are too few for a pass.", "A lower arrangement may exist. A fragment that is no step's reactant has seldom had such a start.", "Of 161 random states and tops on covered faces, a search twice as long from another seed found one lower by over 0.1 eV for 29 (18%), by 1.12 eV at most, and only a higher one for 25. It found one for 1 of the 2 that had none.", "In 14 random cases with no spin in the narrower cells, VASP's r²SCAN+rVV10 gave the saddles' heights over their two ends within 0.008 eV of this program's on average (1.0% of their mean size), and 0.04 eV at worst."], "search": "The learned potential PET-MAD relaxed 56 starts, and then 32 changes to the lowest. The starts brought the free molecule down onto the layer or into a hole in it, or took its poses from the clean face, so a lower form may lie behind a barrier. Some were set aside, as a spectator rose out of contact with the slab (19 starts); it broke up (2 starts). Another learned potential relaxed the lowest again. DFT relaxed 6 of the proposed structures.", "reaction": "SiH3N(CH3)2(g) → SiH3N(CH3)2*", "its_energy_eV": {"covered": {"rev-vdW-DF2": -1.21, "r²SCAN+rVV10": -1.4, "optB88-vdW": -1.31, "RPBE": 0.06, "range": "1.46 eV, 147% of their mean size (0.19 eV without RPBE)", "signs": "differ, but only by RPBE's"}, "clean": {"rev-vdW-DF2": -2.05, "r²SCAN+rVV10": -2.34, "optB88-vdW": -1.97, "RPBE": -0.81}}, "rise_from_the_clean_face_eV": {"rev-vdW-DF2": 0.85, "r²SCAN+rVV10": 0.94, "optB88-vdW": 0.66, "RPBE": 0.87, "range": "0.28 eV, 34% of their mean size (0.28 eV without RPBE)", "signs": "agree"}, "entrance": "PET-MAD pressed the molecule through the layer onto the slab and lifted it off in several ways, and DFT relaxed only the highest point of the lowest one or two, with the height of its centre held and springs that keep its bonds from stretching far, which can raise it. A point whose layer then moved by over 0.8 Å is passed over, so the easiest way in may be lower. It lay 3.8 Å from the slab, and at -0.32 eV against the free molecule in rev-vdW-DF2. So no clear barrier over the gas was seen, but the potential may hide one further in. The layer moved by up to 0.3 Å in that relaxation, so a point further in may lie higher.", "in_rev-vdW-DF2": {"bonded": "Si to 1 Co; H to 1 Co", "bonded_on_the_clean_face": "N to 1 Si; Si to 1 Co and 1 Si; H to 1 Co", "bonds_to_the_slab_Å": {"Si10–Co(s)": [2.62], "H11–Co(s)": [1.58]}, "own_bonds_Å": {"C1–N5": 1.46, "N5–C6": 1.45, "N5–Si10": 1.71, "Si10–H11": 1.66, "Si10–H12": 1.48, "Si10–H13": 1.49}, "bader_charge_e": 0.18, "bader_charges_e": {"C1": 0.36, "N5": -1.44, "C6": 0.35, "Si10": 2.66}, "work_function_eV": {"the_layer_alone": 5.52, "with_it": 4.97}, "wavenumbers_cm-1": "56 77 83 98 127 141 211 248 282 299 368 371 619 653 775 804 859 991 1056 1082 1127 1169 1220 1278 1402 1427 1427 1437 1452 1474 1652 2145 2204 2892 2896 2928 2939 3035 3062", "to_the_nearest_spectators_Å": ["H9–F(l) 2.32", "H9–F(l) 2.52", "H13–F(l) 2.98"], "structure_Å": "C1 0.00 0.00 4.80; H2 0.62 0.07 5.71; H3 0.09 0.95 4.25; H4 -1.05 -0.13 5.11; N5 0.45 -1.11 3.97; C6 0.35 -2.40 4.64; H7 -0.70 -2.62 4.91; H8 0.95 -2.41 5.56; H9 0.70 -3.21 3.99; Si10 1.12 -0.90 2.41; H11 0.13 -1.89 1.53; H12 1.00 0.55 2.15; H13 2.50 -1.47 2.34; Co(s) 0.41 -1.64 -0.01; F(l) 2.45 -4.29 2.92; F(l) -0.79 -4.60 2.51; F(l) 5.42 -1.24 2.89"}, "doubts": ["Some of these results are doubtful; see the notes after them."], "notes_on_the_results": {"doubts": ["In rev-vdW-DF2 2 of 6 starts of SiH3N(CH3)2* didn't stay as they were. The lowest of those became SiH2N(CH3)2* + H*, 0.09 eV below the given state, which may be short-lived.", "In rev-vdW-DF2 2 of 5 starts of SiH3N(CH3)2* on the clean face didn't stay as they were. The lowest of those became SiH2N(CH3)2* + H*, 0.10 eV below the given state, which may be short-lived.", "On PET-MAD 37 of 112 starts of SiH3N(CH3)2* on the clean face broke up, so it may split as it lands. Its state is only the lowest that stayed whole."]}, "run_times": ["a search for a fragment's layers with the learned potential PET-MAD (132 atoms): 3,594 s on 16 vCPUs (AMD EPYC).", "anneals by molecular dynamics, and relaxations with a learned potential, and not DFT (116 atoms): 90 s on one shared H100.", "relaxations with a learned potential, and not DFT, 2 runs (116 to 129 atoms): 2 to 3 s each on one shared H100.", "rev-vdW-DF2 relaxation of a slab in our DFT code, 10 runs (116 to 129 atoms): 132 to 861 s each on 16 vCPUs (AMD EPYC, Intel Xeon).", "rev-vdW-DF2 single point on a slab in our DFT code, with a search for lower electronic states, 7 runs (116 to 129 atoms): 44 to 1,771 s each on 16 vCPUs (AMD EPYC, Intel Xeon).", "a search for a fragment's poses with the learned potential PET-MAD (109 atoms): 1,378 s on 16 vCPUs (AMD EPYC).", "a search for a fragment's poses among spectators with the learned potential PET-MAD (129 atoms): 2,263 s on 16 vCPUs (Intel Xeon).", "r²SCAN+rVV10 single point on a slab in our DFT code, with a search for lower electronic states, 4 runs (116 to 129 atoms): 174 to 554 s each on 16 vCPUs (AMD EPYC, Intel Xeon).", "optB88-vdW single point on a slab in our DFT code, with a search for lower electronic states, 4 runs (116 to 129 atoms): 72 to 116 s each on 16 vCPUs (AMD EPYC, Intel Xeon).", "RPBE single point on a slab in our DFT code, with a search for lower electronic states, 4 runs (116 to 129 atoms): 62 to 212 s each on 16 vCPUs (AMD EPYC, Intel Xeon).", "rev-vdW-DF2 force constants of an adsorbate by finite differences in our DFT code, 3 runs (129 atoms): 396 to 2,110 s each on 16 vCPUs (AMD EPYC, Intel Xeon).", "rev-vdW-DF2 relaxation with a molecule's height held in our DFT code, with the learned potential PET-MAD choosing the steps, 2 runs (129 atoms): 278 to 297 s each on 16 vCPUs (AMD EPYC, Intel Xeon)."]}